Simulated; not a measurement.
{"formula": "Co4Zn5", "space_group": "I4/mmm", "property": "magnetic moments under pressure", "method": {"name": "r²SCAN, from cells of slightly less and more volume with the shape and atoms relaxed, at 0 K", "program": "dft", "known_error": "In our tests of r²SCAN on three strongly magnetic metals, the net moment's fall with pressure was within 12% of the measured one in two of them, but three times too small in YFe₂, and in 29 crystals whose d ln m/d ln V was 1 or more, another meta-GGA found no magnetic order in half, and typically differed by a factor of two in the rest."}, "notes": ["The remaining notes are on the crystal's structure and ground state.", "r²SCAN puts the magnetic metals Cr, Fe and Co too low in energy beside many of their compounds, so one that has been made can seem unstable, most of all where that element is among its competing phases.", "r²SCAN can give a metal moments that are too large, or that the real one lacks, and can choose the wrong order."], "values": {"log_moment_slope_with_log_volume": 0.67, "hydrostatic_bulk_modulus_GPa": 137}, "structure": {"cell": {"a": 7.737, "c": 3.691}, "sites": [["Co", "8i", 0.3385, 0, 0], ["Zn", "2a", 0, 0, 0], ["Zn", "8h", 0.3298, 0.3298, 0]], "relaxed_in": "r²SCAN", "starting_structure": "a calculated one from the Alexandria database"}, "ground_state": {"method": "r²SCAN", "program": "dft", "energy_above_hull_meV_per_atom": 66, "magnetic_order": "ferromagnetic"}, "notes_on_the_results": {"notes": ["With 2% less and more volume (steps of 0.02 in ln V), and the shape and atoms relaxed, in the same magnetic order, the pressure changes by +2.86 and −2.61 GPa, which is a bulk modulus of 137 GPa. Each 1% of volume changes a by 0.38% and c by 0.23%.", "The integral of the spin density's size, which is 0.83 μB per atom, changes by −1.40% when squeezed and by +1.28% when stretched, so d ln m/d ln V is 0.67. The net moment changes by −0.092 and +0.082 μB per formula unit."]}, "run_times": {"this_property": ["r²SCAN relaxation in a fixed cell, 7 runs (9 atoms, 1,029 k-points, spin-polarised): from 14 s (1 step) to 21 s (3 steps) on 16 vCPUs (AMD EPYC), summing to 2.1 min."]}}